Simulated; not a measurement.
{"formula": "CdI2", "space_group": "P-3m1", "property": "Bader charges", "method": {"name": "r²SCAN+rVV10, with Bader's analysis of the density", "program": "our DFT code", "known_error": "In our tests on over 100 crystals, our DFT code's and VASP's mean charges of an element differed by 0.01 e in the median, and by about 0.3 e at most, in perchlorates, where our DFT code's match a calculation with all the electrons."}, "notes": ["A Bader charge is not an oxidation state: in a salt it's usually smaller, and in an alloy it also counts how the atoms share the space.", "Our own script averages the atoms' charges, and gives any maximum of the density on a bond between two like atoms of a non-metal or metalloid to those atoms.", "The values leave out spin–orbit coupling.", "The remaining notes are on the crystal's structure and ground state.", "The gap of a halide in r²SCAN+rVV10 is typically 25 to 35% too narrow, by our tests.", "With spin–orbit coupling a gap in r²SCAN+rVV10 is usually too narrow, so it needn't be nearer the real one than the gap without."], "values": {"mean_charges_e": {"Cd": 0.9, "I": -0.45}, "mean_basin_volumes_Å3": {"Cd": 18.6, "I": 44.4}}, "structure": {"cell": {"a": 4.247, "c": 20.691}, "sites": [["Cd", "1a", 0, 0, 0], ["Cd", "2d", "1/3", "2/3", 0.3331], ["I", "2c", 0, 0, 0.25], ["I", "2d", "1/3", "2/3", 0.5838], ["I", "2d", "1/3", "2/3", 0.9169]], "relaxed_in": "r²SCAN+rVV10", "starting_structure": "a calculated one from the Materials Project"}, "ground_state": {"method": "r²SCAN+rVV10", "program": "our DFT code", "energy_above_hull_meV_per_atom": 0, "magnetic_order": "none"}, "run_times": {"this_property": ["Our DFT code, r²SCAN+rVV10 single point with Bader charges (9 atoms, 162 k-points): 29 s on 4 vCPUs (AMD EPYC)."]}}